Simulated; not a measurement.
{"formula": "HoCo3B2", "space_group": "P6/mmm", "property": "magnetic ordering temperature, exchange couplings and magnons", "method": {"name": "r²SCAN linear response, with a classical Monte Carlo", "program": "Our DFT code and UppASD 6.0.2"}, "notes": ["The spins are turned slightly, with all the electrons free to relax, and the energy is mapped on E = −Σ J e·e over pairs of unit vectors, so a positive J favours parallel spins.", "The model leaves out anisotropy, which can hold a collinear order against a small gain.", "The Curie–Weiss temperature is much rougher than an ordering temperature, and can have the wrong sign where couplings compete.", "A coupling's neighbours are the number of such pairs that an atom of its first site has, on average.", "The remaining notes are on the crystal's structure and ground state.", "Ho is calculated as trivalent, with its 4f electrons held in the core, so their moment and levels are left out. Its PAW file is pslibrary's, regenerated with an added f projector that was set by agreement with VASP.", "r²SCAN puts the magnetic metals Cr, Fe and Co too low in energy beside many of their compounds, so one that has been made can seem unstable, most of all where that element is among its competing phases.", "r²SCAN can give a metal moments that are too large, or that the real one lacks, and can choose the wrong order."], "caution": "Some of these results are doubtful; see the notes after them.", "structure": {"cell": {"a": 5.008, "c": 2.935}, "sites": [["Ho", "1a", 0, 0, 0], ["Co", "3g", 0.5, 0, 0.5], ["B", "2c", "1/3", "2/3", 0]], "relaxed_in": "r²SCAN", "starting_structure": "a measured one from the Crystallography Open Database"}, "values": {"neel_temperature_without_4f_moments_K": null, "mean_field_temperature_without_4f_moments_K": null, "curie_weiss_temperature_without_4f_moments_K": 39, "model_keeps_the_order": false, "magnon_bandwidth_meV": null, "mean_spins_with_what_they_induce_μB": {"Co": 0.43}, "chief_couplings": [{"pair": "Co–Co", "distance_Å": 2.5, "neighbours": 4, "spins": "67% opposed", "J_meV": -5.9}, {"pair": "Co–Co", "distance_Å": 2.94, "neighbours": 2, "spins": "parallel", "J_meV": 23.1}, {"pair": "Co–Co", "distance_Å": 3.86, "neighbours": 8, "spins": "67% opposed", "J_meV": {"from": -1.7, "to": -1.3}}, {"pair": "Co–Co", "distance_Å": 5.01, "neighbours": 4, "spins": "67% opposed", "J_meV": -2.3}, {"pair": "Co–Co", "distance_Å": 5.01, "neighbours": 2, "spins": "67% opposed", "J_meV": -0.1}, {"pair": "Co–Co", "distance_Å": 5.81, "neighbours": 8, "spins": "67% opposed", "J_meV": -0.5}, {"pair": "Co–Co", "distance_Å": 5.81, "neighbours": 4, "spins": "67% opposed", "J_meV": -0.1}, {"pair": "Co–Co", "distance_Å": 5.87, "neighbours": 2, "spins": "parallel", "J_meV": 7.0}]}, "measured": ["The measured Curie temperature of its Ho atoms is 11.8 K, by magnetic measurements (Zheng et al., AIP Advances, 2018). The calculation holds the 4f electrons of Ho in the core, and so leaves out their moments."], "ground_state": {"method": "r²SCAN", "program": "our DFT code", "energy_above_hull_meV_per_atom": 15, "magnetic_order_without_4f_moments": "antiferromagnetic", "kind_of_order_is_decided_in_this_method": null}, "notes_on_the_results": {"notes": ["The state that began with all its spins parallel has moments of quite other sizes, and lies 16 meV per spin above this order in r²SCAN, which is far less than in the model. So its spins don't follow the model, and none of these values can be relied on.", "In this calculation it is a metal. The 4f spins of Ho are left out, since those electrons are held in the core. So these results are for the other spins alone. In the real crystal the 4f spins couple to those, which can change the order, its temperature and its magnons, most where the other spins' own couplings are weak.", "All of one atom's couplings add up to: Co +75.2 meV. In such a sum each counts as positive where it favours this order. The model fades them out between 12 and 24 Å, and each sum is of the faded ones, though the chief couplings are given whole. In the model, parallel spins lie 33 meV per spin above this order, with the structure held.", "Cooled in UppASD, the model ends in a spiral or canted state, 1.5 meV per spin below this order. That gain is 3.8% of the cooled state's energy. In that state the Co–Co pairs at 2.50 Å that are parallel in this order have a mean cosine of −0.50, and the Co–Co pairs at 2.50 Å that are opposed in this order have a mean cosine of −0.50.", "In a classical Monte Carlo (UppASD) the cooled state orders at 150 K, against 306 K in mean field. Since that state isn't the collinear order that was calculated, neither of its temperatures is given as a value. Couplings from small turns may not hold so far from the calculated order, so they suggest only that turning some spins would lower it. Moments this small change their size as they turn, which the model leaves out, so the temperatures may be wrong by a factor of two or more.", "The response is on a k-mesh of 850 points, with a smearing of 0.1 eV.", "A metal's distant couplings converge slowly. In our test on 142 metals of up to 16 atoms, by the force theorem, a k-mesh 1.5 times as fine, with the couplings faded out by 36 Å, changed the mean-field temperature by a median 1%. It changed those stiffnesses and magnon speeds that we would give as values by a median 3%, and one in ten by over 14%, and it reversed the order's stability against small turns in 9 of the metals.", "The remaining notes are on the crystal's structure and ground state.", "Whether the kind of order is decided isn't given, since it didn't pass our checks."]}, "run_times": {"this_property": ["Our DFT code, r²SCAN single point (12 atoms, 112 k-points, spin-polarised, light settings): 11 s on 4 vCPUs (AMD EPYC).", "Our DFT code, r²SCAN single point with exchange couplings (12 atoms, 850 k-points, spin-polarised): 21 min on 16 vCPUs (Intel Xeon).", "UppASD, classical Heisenberg Monte Carlo temperature scan with the model's ground state (6 spins and 8,124 couplings per cell, supercells of some thousands of spins): 22 min on 4 vCPUs (AMD EPYC).", "Together these used 7.1 vCPU-hours."]}}